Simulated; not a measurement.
{"formula": "Ge3Si", "space_group": "P-4m2", "property": "barrier to an atom's migration", "of": {"atom": "Ge", "mechanism": "vacancy", "path": "the easiest that leads in all three directions"}, "method": {"name": "r²SCAN in a supercell, on paths from nudged elastic bands in the learned potential PET-MAD", "program": "The DFT code, with UPET 0.3.1 and ASE 3.30 for the paths"}, "notes": ["The barrier is the least energy, above the lowest form of one isolated vacancy, at which the hops that were found join into one network in three directions. The energy to make the vacancy, its binding to other defects, and zero-point motion are left out.", "The supercell has 64 atoms and repeats every 11.2 Å, with the crystal's lattice held. The supercell is neutral, but its vacancy may pass charge to the crystal's bands, and a real one may be charged.", "The potential's own values come from structures that the learned potential PET-MAD relaxed and DFT didn't. The potential was trained on r²SCAN.", "Within one search, any second potential only recalculates the energies, with no atom moved, and its figures aren't given here.", "An element's sites are numbered in the order in which the structure lists them.", "Fixed settings of the search for hops, unless a run says otherwise: BFGS relaxes the defect's forms to 0.015 eV/Å or for 150 steps, whichever comes first. A band starts with 5 to 9 images between its ends, and has springs of 1 eV/Å² and the improved tangent. FIRE moves it to 0.3 eV/Å or for 25 steps, and then, with its top image climbing and looser limits for the others, to 0.04 eV/Å or for 80 steps. A band that passes a resting place is split there. A top image that hasn't settled is then moved on its own, by BFGS. A hop is given up if its ends relax to other places, if over 0.12 eV/Å is left on its top image, or if an atom jumps over 2.2 Å between images. In a larger cell BFGS relaxes each form and saddle to 0.01 eV/Å or for 110 steps, with a saddle kept from moving along its band. Any band still running 120 minutes into the search is stopped, and so is any relaxation at 180 minutes.", "Fixed settings of DFT's correction of a hop: it takes up to 10 quasi-Newton steps, which start from the potential's force constants and move no atom over 0.2 Å. They end once the next is predicted to change the energy by under 0.02 eV, or 0.06 after the last that is allowed, and that change is added. A saddle whose first forces reach 0.15 eV/Å (rms) is also tested by a step off it, if any step is left."], "caution": "Some of these results are doubtful; see the notes after them.", "structure": {"cell": {"a": 3.967, "c": 5.604}, "sites": [["Ge", "1a", 0, 0, 0], ["Ge", "2g", 0, 0.5, 0.2557], ["Si", "1c", 0.5, 0.5, 0.5]], "relaxed_in": "r²SCAN", "starting_structure": "an ordered model of a disordered alloy, made by putting other elements into a structure from the Materials Project or the Crystallography Open Database and relaxing it with the learned potential PET-OMat"}, "values": {"barrier_in_all_three_directions_by_its_own_sites_alone_eV": 2.42, "hops_calculated_in_DFT": [{"between": "Ge2 and Ge2", "length_Å": 3.92, "direction": "along ⟨111⟩", "saddle_above_the_lowest_form_eV": 2.42}], "energy_above_the_lowest_form_eV": {"Ge1": 0.0, "Ge2": 0.32}, "neighbours_of_the_moving_atom": {"at_the_limiting_saddle": "3 Si at 2.38 to 2.75 Å and 2 Ge at 2.70 to 2.80 Å", "nearest_other_atom_there": "Ge at 3.21 Å", "nearest_Si_there_had_they_not_moved": "1.96 to 2.95 Å", "nearest_Si_when_it_is_on_its_lattice_site": "2 at 2.41 Å"}, "by_the_learned_potential_alone": {"barrier_in_all_three_directions_by_its_own_sites_alone_without_size_correction_eV": null, "energies_along_the_limiting_hop_without_size_correction_eV": [0.38, 0.59, 1.7, 2.26, 2.15, 2.07, 1.51, 0.74, 0.38], "limiting_hop_bows_by_Å": 0.6}}, "ground_state": {"method": "r²SCAN", "program": "dft", "energy_above_hull_meV_per_atom": 8, "magnetic_order": "none"}, "notes_on_the_results": {"notes": ["Only hops between Ge's own sites were tried, and the limiting one is 3.92 Å long, while Si has like sites 2.41 Å from them. A path by way of those is probably lower, so this needn't be Ge's real barrier. In three zinc-blende alloys, an ion's barrier by such long hops was 1.7 to 2.3 times that by short ones, at a composition where it had most of the sites.", "As the potential relaxes it in this supercell, without DFT, the vacancy is lowest at Ge1. It is 0.38 eV higher at Ge2.", "The path also needs 1 other kind of hop, with a lower saddle, which this calculation left to the potential.", "The barrier isn't corrected for the strain between the defect and its periodic copies, which is often worth 0.1 eV. The potential's correction, from a cell of 320 atoms (21.0 Å), wasn't applied, since its energies, on structures that it relaxed and DFT didn't, shift there against each other by up to 0.38 eV, which is more than strain would explain, so the cell's size may matter more than usual.", "With the vacancy at rest the supercell has an empty level that is no higher than the top of the crystal's valence band, so the vacancy itself is probably charged.", "The supercell's net moment is 0.2 μB with the vacancy at rest, and 0.0 at the saddle. Each was started from one pattern of spins, and other states of the spins or orbitals, which weren't searched, could shift the barrier.", "On the potential's vacancy and saddle, r²SCAN found forces of 0.11 eV/Å (rms). Relaxing them in r²SCAN moved atoms by up to 0.20 Å. That took 3 steps for the vacancy and 1 step for the saddle.", "The easiest path, which crosses the crystal in the ab plane, takes 0.39 eV, by a calculation that rests partly on structures which only the potential relaxed.", "The potential's own barrier has no value, since the vacancy's forms shift against each other by 0.38 eV between supercells of 64 and 320 atoms. Taken as they stand, its energies give 2.26 eV in this supercell.", "The search follows a limited number of forms and hops, and can miss a lower path. Of 12 candidate hops, 6 were followed to a saddle.", "The remaining notes are on the crystal's structure and ground state.", "At its size, the gap in r²SCAN is typically 20 to 40% too narrow, by our tests, and can be under half the real one."]}, "run_times": {"this_property": ["The learned potential PET-MAD, relaxations and nudged elastic bands for a vacancy's hops (63 atoms, at least 6 paths, minima and saddles relaxed again with 319 atoms): 2.9 min on 16 vCPUs (Intel Xeon).", "The learned potential PET-MAD, finite-difference Hessian to precondition DFT's steps, 3 runs (63 atoms): 38 to 41 s each on 4 vCPUs, summing to 2.0 min.", "r²SCAN single point, 8 runs (63 atoms, 9 k-points, spin-polarised): 24 to 65 s each on 16 vCPUs (AMD EPYC), summing to 6.0 min.", "Together these used 2.5 vCPU-hours."]}}